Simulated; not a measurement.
{"formula": "Ga2Si2O7", "space_group": "P2_1/c", "property": "self-trapping of a carrier as a small polaron", "of": {"carrier": "electron"}, "method": {"name": "r²SCAN supercell at one k-point, searched from several distortions in PBEsol, with the carrier's self-interaction avoided by taking its energy from an orbital of the distorted, neutral cell and its forces from a run with a twentieth of it, and corrected for the cell's size", "program": "VASP 6.6.1, with our DFT code for the permittivities, and pydefect 0.10.1 for the correction", "known_error": "In 34 cases in oxides and halides, of which only three were free holes, it agreed with measurement on whether a carrier traps itself."}, "notes": ["A starting distortion around a single atom was calculated for Ga, and for no other element.", "The remaining notes are on the crystal's structure and ground state.", "The gap in r²SCAN is typically 20 to 30% too narrow, by our tests."], "caution": "The crystal's structure or ground state is in some doubt; see the notes after the results.", "values": {"trapping_energy_eV": 0.0}, "structure": {"cell": {"a": 4.74, "b": 9.414, "c": 5.525, "beta": 102.31}, "sites": [["Ga", "4e", 0.3486, 0.1823, 0.6462], ["Si", "4e", 0.152, 0.6014, 0.3321], ["O", "2a", 0, 0, 0], ["O", "4e", 0.1029, 0.2091, 0.3102], ["O", "4e", 0.2991, 0.5085, 0.1506], ["O", "4e", 0.4044, 0.7018, 0.502]], "relaxed_in": "r²SCAN", "starting_structure": "a calculated one from the Alexandria database"}, "ground_state": {"method": "r²SCAN", "program": "our DFT code", "energy_above_hull_meV_per_atom": 32, "magnetic_order": "none"}, "notes_on_the_results": {"notes": ["The supercell has 88 atoms, and its images lie 9.9 Å apart. In that cell, at one mean-value k-point, away from Γ, VASP relaxed two starting distortions with PBEsol, and then with r²SCAN the lowest that stayed localised and the likeliest that didn't. In r²SCAN, at that k-point, the undistorted cell's lowest empty orbital is 47% on O, 45% on Ga and 8% on Si, counting only what lies within spheres about the atoms, which would miss much of it if it is s-like. The electron's level is the energy of the lowest empty orbital of the distorted, neutral cell.", "A localised electron is only metastable, and costs 0.13 eV more than a free one at the conduction-band bottom. So the trapping energy is given as 0. Its level lies 1.76 eV below that edge, and the distortion costs 1.89 eV.", "50% of its orbital is on one Ga, with 28% in all on three O nearby. The Ga's 5 bonds to O, of 1.82 to 2.05 Å, lengthen by between 0.09 and 0.29 Å. The Ga moves 0.21 Å relative to those neighbours.", "These energies already include pydefect's correction for the cell's small size, mostly for the ions' polarisation beyond it. It lowers the electron's energy by 0.41 eV and deepens its level by 0.81 eV, but those parts depend on the supercell, and only the totals belong to the crystal. The correction uses a high-frequency permittivity of 3.0 to 3.1 by axis, and a static permittivity of 6.6 to 10.4 by axis.", "The remaining notes are on the crystal's structure and ground state.", "Learned potentials relaxed some other structures of this formula and put them higher, and DFT didn't calculate them, so one may still be lower."]}, "run_times": {"this_property": ["Our DFT code, r²SCAN single point (22 atoms, 40 k-points): 8 s on 4 vCPUs (Intel Xeon 6975P-C).", "Our DFT code, r²SCAN DFPT Γ-point phonons, permittivity and Born charges with their ground state (22 atoms, 40 k-points, further k-points of its own for the field's response): 28 s on 16 vCPUs (AMD EPYC).", "pydefect, finite-size charge corrections, 3 runs: 4 to 5 s each on 4 vCPUs (AMD EPYC), summing to 13 s."]}}